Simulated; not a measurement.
{"formula": "UPTe", "space_group": "I4/mmm", "property": "plasma frequency and Fermi velocity", "method": {"name": "r²SCAN", "program": "The DFT code and BoltzTraP2 26.3.1", "known_error": "In our tests on 28 metals, its plasma frequencies missed the measured ones by 13% in the median and were mostly too high, most of all in the magnets Fe and FeSn, at 1.7 and 2.6 times the measured."}, "notes": ["BoltzTraP2 interpolated the bands from 1009 irreducible k-points. The sums over the Fermi surface are at 300 K, without spin–orbit coupling, averaged over magnetic domains. The plasma frequency is Drude's, unscreened. All electrons are taken to have one mean free path λ, which isn't calculated. Correlations that make electrons heavier are left out.", "In reality an actinide's 5f bands are much changed by spin–orbit coupling and by correlation, which are left out, so these figures are only a rough guide wherever those bands reach the Fermi level.", "These are the figures of the magnetic order that is given, and can change much with that order.", "The remaining notes are on the crystal's structure and ground state.", "A partly filled 5f shell has several states in r²SCAN, and a calculation can end in one that is up to 0.1 eV per atom above the lowest, with another gap and another ranking of the magnetic orders. In our tests, r²SCAN's volumes for metals with moments on uranium ran from 4% too small to 7% too large.", "DFT can miss strong correlation in the 5f bands of uranium, so the real states at the Fermi level may be quite different.", "r²SCAN can give a metal moments that are too large, or that the real one lacks, and can choose the wrong order."], "caution": "The crystal's structure or ground state is in some doubt; see the notes after the results.", "values": {"plasma_frequency_eV": 2.17, "rms_fermi_velocity_1e5_m_per_s": 3.9, "resistivity_times_mean_free_path_1e-16_ohm_m2": 43.8, "lowest_plasma_frequency_eV": 1.02, "highest_plasma_frequency_eV": 2.56, "resistivity_times_mean_free_path_along_best_axis_1e-16_ohm_m2": 31.4, "resistivity_times_mean_free_path_along_worst_axis_1e-16_ohm_m2": 209}, "structure": {"cell": {"a": 4.141, "c": 17.098}, "sites": [["U", "4e", 0, 0, 0.1115], ["P", "4c", 0, 0.5, 0], ["Te", "4e", 0, 0, 0.3161]], "relaxed_in": "r²SCAN", "starting_structure": "a measured one from the Crystallography Open Database"}, "ground_state": {"method": "r²SCAN", "program": "dft", "energy_above_hull_meV_per_atom": 6, "magnetic_order": "antiferromagnetic"}, "notes_on_the_results": {"notes": ["The plasma frequency is 2.56 eV in the ab plane and 1.02 along c, with a root mean square of 2.17.", "The resistivity times λ is 31.4 × 10⁻¹⁶ Ω m² in the ab plane and 209 along c, with a harmonic mean of 43.8.", "The remaining notes are on the crystal's structure and ground state.", "The ground state's moments on uranium are the spins alone, without the orbital moments that spin–orbit coupling brings. The real moments on uranium, and their order, may be quite different, and in many such metals they vanish.", "A distortion to a lower symmetry strains the crystal by up to 0.5%, which is averaged out in the structure that is given."]}, "run_times": {"this_property": ["r²SCAN single point with band energies, 5 runs (6 atoms, 576 k-points, spin-polarised): from 64 s (bands at 146 k-points) to 1.8 min (bands at 1,009 k-points) on 16 vCPUs, summing to 6.7 min.", "BoltzTraP2, band interpolation and Boltzmann transport, 3 runs (6 atoms): from 4 s (8 bands, 146 irreducible k-points) to 10 s (10 bands, 1,009 irreducible k-points) on 4 vCPUs (Intel Xeon), summing to 19 s.", "Together these used 1.8 vCPU-hours."]}}